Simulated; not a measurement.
{"formula": "Np(BH4)3", "space_group": "Fm-3c", "property": "Bader charges", "method": {"name": "r²SCAN, with Bader's analysis of the density", "program": "our DFT code", "known_error": "In our tests on over 100 crystals, our DFT code's and VASP's mean charges of an element differed by 0.01 e in the median, and by about 0.3 e at most, in perchlorates, where our DFT code's match a calculation with all the electrons."}, "notes": ["A Bader charge is not an oxidation state: in a salt it's usually smaller, and in an alloy it also counts how the atoms share the space.", "Our own script averages the atoms' charges, and gives any maximum of the density on a bond between two like atoms of a non-metal or metalloid to those atoms.", "The values leave out spin–orbit coupling.", "The remaining notes are on the crystal's structure and ground state.", "A partly filled 5f shell has several states in r²SCAN, and a calculation can end in one that is up to 0.1 eV per atom above the lowest, with another gap and another ranking of the magnetic orders.", "The ground state's moments on neptunium are the spins alone, without the orbital moments that spin–orbit coupling brings. The real moments on neptunium, and their order, may be quite different, or they may vanish.", "r²SCAN puts the filled 5f levels of neptunium too high and the empty ones too low, so the real gap may be much wider than r²SCAN's.", "With spin–orbit coupling a gap in r²SCAN is usually too narrow, so it needn't be nearer the real one than the gap without.", "r²SCAN can choose the wrong magnetic order, or give one to a crystal that really has none."], "values": {"mean_charges_e": {"Np": 2.02, "B": 1.81, "H": -0.62}, "mean_basin_volumes_Å3": {"Np": 19.2, "B": 3.5, "H": 9.7}}, "structure": {"cell": {"a": 11.307}, "sites": [["Np", "8b", 0, 0, 0], ["B", "24c", 0.25, 0, 0], ["H", "96i", 0, 0.0902, 0.1895]], "relaxed_in": "r²SCAN", "starting_structure": "a calculated one from the Alexandria database"}, "ground_state": {"method": "r²SCAN", "program": "our DFT code", "energy_above_hull_meV_per_atom": 0, "magnetic_order": "ferromagnetic"}, "notes_on_the_results": {"notes": ["The basins leave out 19% of the cell, where the density is under 0.001 electrons per bohr³."]}, "run_times": {"this_property": ["Our DFT code, r²SCAN single point with Bader charges (32 atoms, 128 k-points, spin-polarised): 27 s on 16 vCPUs (Intel Xeon)."]}}